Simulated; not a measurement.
{"formula": "Zr2Cr3Mn", "space_group": "C2/m", "property": "phonon-limited electrical resistivity", "method": {"name": "An attempt at harmonic phonons and their coupling to the electrons by linear response in r²SCAN, without spin–orbit coupling, and then at the Boltzmann equation, whose result our own script scales to the converged plasma energy", "program": "dft", "known_error": "In our tests it gave 0.35 to 1.6 times the measured resistivities of 37 compounds, and typically 0.85 times."}, "notes": ["Its metals are perfectly ordered here, and a real alloy of them may not be. The resistivity is the ordered model's. Scattering by disorder is left out, and can far outweigh the phonons', so the disordered alloy's may be many times higher.", "The remaining notes are on the crystal's structure and ground state.", "r²SCAN puts the magnetic metals Cr, Fe and Co too low in energy beside many of their compounds, so one that has been made can seem unstable, most of all where that element is among its competing phases.", "r²SCAN can give a metal moments that are too large, or that the real one lacks, and can choose the wrong order.", "r²SCAN's large moments on Cr made several metals' volumes over 5% too large in our tests."], "caution": "Some of these results are doubtful; see the notes after them.", "structure": {"cell": {"a": 8.769, "b": 5.373, "c": 5.32, "beta": 127.34}, "sites": [["Zr", "4i", 0.3749, 0, 0.6242], ["Cr", "2a", 0, 0, 0], ["Cr", "4e", 0.25, 0.25, 0], ["Mn", "2c", 0, 0, 0.5]], "relaxed_in": "r²SCAN", "starting_structure": "a calculated one from the Alexandria database"}, "values": {"resistivity_300K_microohm_cm": null}, "ground_state": {"method": "r²SCAN", "program": "dft", "energy_above_hull_meV_per_atom": 76, "magnetic_order": "ferrimagnetic"}, "notes_on_the_results": {"notes": ["No value is given. The ground state has moments, which a run in PBEsol didn't keep, and this calculation is of the crystal without them.", "The run's numbers follow all the same. They may be far off.", "The DFT code relaxed the crystal again in r²SCAN, where its volume is 11.3% smaller, its cell's proportions change by 9% and its space group becomes R-3m. Linear response gave its harmonic phonons and their coupling to the electrons, on a mesh that stands for a supercell 12 Å wide. The electrons' smearing of 0.4 eV, with which the phonons were calculated, can hide a weak charge-density wave. For the sums over the Fermi surface, the phonons and their coupling were interpolated onto a much denser mesh.", "By the Boltzmann equation, phonons give a perfect crystal 20.8 μΩ cm at 300 K, as the inverse of its mean conductivity. It is 20.2 in the plane of a and b, and 22.0 along c.", "Carriers, in r²SCAN: a plasma energy of 4.18 eV, 0.56 states per eV per atom at the Fermi level, and a root mean square speed of 0.42 × 10⁶ m/s. The plasma energy is a root mean square over directions. It is 4.20 in the plane of a and b, and 4.14 along c. The density of states is averaged over much less than 0.1 eV, and a mean over that range differs from it.", "Scattering: λ = 0.32, and λ_tr = 0.33 with each collision counted by how much it turns the current. Half of λ_tr comes from phonons under 22.5 meV. The lifetime, by Drude's formula, is 13.5 fs.", "In μΩ cm, the resistivity is 1207 λ_tr over the square of the plasma energy in eV, times 0.93 for how fully 300 K excites the phonons, and times 0.99 for the rest: the current favours the states that scatter least, and the bands change within kT of the Fermi level. With only the temperature and the phonons' excitation changed, as in Ziman's formula, it rises by 0.381% per K at 300 K, and falls to 2.45 μΩ cm at 77 K, where that formula errs high. Half of the resistivity at 77 K comes from phonons under 17.3 meV.", "The mean free path, weighted by the current, is 6.29 nm. A square wire 8 nm wide along the best of three directions at right angles would have 33.0 μΩ cm, if its walls scatter every electron diffusely. Wires in other directions may differ: in our two tests on cubic metals, they gave up to 7% more in NiAl, and about twice as much in ReO₃.", "By Drude's formula, the resistivity is scaled from the plasma energy on the Fermi surface's mesh to the converged one. The mean free path isn't scaled, and its change with the mesh isn't given. With an eighth of the points on the mesh for the Fermi surface, the resistivity comes out within 1%, and the wire's differs by under 1%. The full mesh's density of states is within 3% of the converged one. The phonons' own mesh wasn't refined. At q = (0, 0, 1.5) and q = (0.5, 0, 0.5) in the reciprocal axes of the cell that it relaxes to, in another space group, where a distortion would double the primitive cell, the phonons are merely interpolated, so an instability there could be missed.", "The remaining notes are on the crystal's structure and ground state.", "The crystal's relaxation began in space group R-3m with 6 atoms in the primitive cell, and didn't keep that symmetry."]}, "run_times": {"this_property": ["r²SCAN single point (6 atoms, 105 k-points): 8 s on 4 vCPUs (Intel Xeon).", "r²SCAN relaxation, 3 runs (6 atoms): from 5 s (432 k-points, 4 steps) to 15 s (10×10×10 k-mesh, 4 steps) on 16 vCPUs, summing to 32 s.", "r²SCAN DFPT electron–phonon coupling with its ground state, Boltzmann resistivity and Eliashberg equations (6 atoms, 432 k-points, 16-point q-mesh, 8,192-point fine k- and q-mesh): 2.0 h on 60 vCPUs (Intel Xeon).", "Together these used 118 vCPU-hours."]}}